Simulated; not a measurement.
{"formula": "LuScCoSi2", "space_group": "C2/m", "property": "electric field gradients and quadrupole couplings", "method": {"name": "r²SCAN", "program": "dft", "known_error": "In our tests on 74 crystals, none a known magnet or with a U, 83 quadrupole couplings lay typically 10% from the measured ones, but small ones can be far off, and in four salts with nearly degenerate d orbitals Fe's Mössbauer splittings were mostly 1.6 to 3 times too large."}, "notes": ["The gradients are for atoms at rest. Vzz is the tensor's principal value of largest size. A coupling is the size of eQVzz/h, for the isotope's tabulated quadrupole moment Q (Stone, IAEA, INDC(NDS)-0833, 2021). A site's number counts its element's sites in the structure's order.", "Spin–orbit coupling is left out, which can move the gradients at and beside Lu. In our tests it moved some heavy elements' by next to nothing, and Bi's in Bi₂Se₃ by over half.", "The remaining notes are on the crystal's structure and ground state.", "r²SCAN puts the magnetic metals Cr, Fe and Co too low in energy beside many of their compounds, so one that has been made can seem unstable, most of all where that element is among its competing phases.", "r²SCAN can give a metal moments that are too large, or that the real one lacks, and can choose the wrong order."], "caution": "Some of these results are doubtful; see the notes after them.", "values": {"sites": {"Lu": {"Vzz_1e21_V_per_m2": -8.8, "asymmetry": 0.89, "isotope": "175Lu", "quadrupole_coupling_size_MHz": 743, "highest_NQR_line_MHz": 146}, "Sc": {"Vzz_1e21_V_per_m2": 0.53, "asymmetry": 0.55, "Vzz_axis": "along b", "isotope": "45Sc", "quadrupole_coupling_size_MHz": 2.81, "highest_NQR_line_MHz": 0.583}, "Co": {"Vzz_1e21_V_per_m2": 4.06, "asymmetry": 0.77, "isotope": "59Co", "quadrupole_coupling_size_MHz": 41.3, "highest_NQR_line_MHz": 8.28}, "Si1": {"Vzz_1e21_V_per_m2": -2.53, "asymmetry": 0.87}, "Si2": {"Vzz_1e21_V_per_m2": 3.37, "asymmetry": 0.21}}}, "structure": {"cell": {"a": 10.003, "b": 3.987, "c": 9.547, "beta": 118.71}, "sites": [["Lu", "4i", 0.1882, 0, 0.105], ["Sc", "4i", 0.0027, 0, 0.3304], ["Co", "4i", 0.2709, 0, 0.623], ["Si", "4i", 0.3562, 0, 0.4363], ["Si", "4i", 0.4944, 0, 0.1297]], "relaxed_in": "r²SCAN", "starting_structure": "a calculated one from the Open Quantum Materials Database"}, "ground_state": {"method": "r²SCAN", "program": "dft", "energy_above_hull_meV_per_atom": 16, "magnetic_order": "ferrimagnetic", "kind_of_order_is_decided_in_this_method": false}, "notes_on_the_results": {"notes": ["At Lu, Co, Si1 and Si2, a coarser mesh of k-points may change the gradient by up to a quarter, or by 0.04 × 10²¹ V/m² where it is small.", "The gradients are those of the magnetic state, whose order, uneven filling of the orbitals or slight distortion can give a site a gradient or an asymmetry that the structure's symmetry forbids. Where it makes a site's atoms differ, the largest is given. Vzz runs from +0.26 to +0.53 at Sc and from −8.80 to −6.41 at Lu. An NQR line leaves out the hyperfine field of that order, which would split it.", "Where the asymmetry is near 1, Vzz's sign and axis say little.", "The remaining notes are on the crystal's structure and ground state.", "The magnetic order is undecided, since the lowest states are too close to rank with confidence."]}, "run_times": {"this_property": ["r²SCAN single point with electric field gradients, 2 runs (20 atoms, spin-polarised): 3.8 min (300 k-points) and 7.6 min (576 k-points) on 16 vCPUs (Intel Xeon)."]}}